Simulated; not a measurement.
{"formula": "Nb3Mo4Cr", "space_group": "P4/mmm", "property": "orbital make-up of the electronic states", "method": {"name": "r²SCAN, with Löwdin's projections of the states", "program": "our DFT code", "known_error": "In our tests on 61 crystals, our DFT code and VASP agreed within 0.05 eV on a centre and 1 point on a share nine times in ten, but another choice of orbitals often changes a share by 10 to 60% of itself, and typically moves a centre by 0.1 eV, or by 0.3 for an early metal's d and 0.7 for a metal's p."}, "notes": ["Our DFT code projects the states on free atoms' orbitals, made orthogonal by Löwdin's method, and our own script averages over energy, so counts and shares are approximate.", "A shell's centre is the mean energy of the middle 80% of its filled states, over all its element's atoms, and its marks are the means around their 10% and 90% points. Its count includes its share of the bonds, so a formally empty shell has one too.", "Energies are from the Fermi level, and states are counted down to −17 eV. A shell may have gaps between its marks, so its centre is a mean and needn't be a level. Weight in a distant band can pull a mark far out, and the centre too.", "Densities of states are of both spins, and are converged to about 5%, except beside narrow peaks and in dips. Those at the Fermi level are averaged over about 0.1 eV, so beside a steep edge they take in its tail.", "The rest of the states lies in shells that aren't named, such as most elements' outer s, or in no orbital, as between the atoms. Most metals' empty p shells aren't projected on, so their neighbours' counts and shares take in part of that weight.", "The remaining notes are on the crystal's structure and ground state.", "r²SCAN puts the magnetic metals Cr, Fe and Co too low in energy beside many of their compounds, so one that has been made can seem unstable, most of all where that element is among its competing phases."], "structure": {"cell": {"a": 3.168, "c": 12.699}, "sites": [["Nb", "1a", 0, 0, 0], ["Nb", "2g", 0, 0, 0.2555], ["Mo", "2h", 0.5, 0.5, 0.1291], ["Mo", "2h", 0.5, 0.5, 0.3855], ["Cr", "1b", 0, 0, 0.5]], "relaxed_in": "r²SCAN", "starting_structure": "a calculated one from the Alexandria database"}, "values": {"filled_shells": {"Nb 4d": {"electrons_per_atom": 4.2, "centre_eV": -2.26, "lower_mark_eV": -4.0, "upper_mark_eV": -0.7}, "Mo 4d": {"electrons_per_atom": 5.2, "centre_eV": -2.25, "lower_mark_eV": -3.9, "upper_mark_eV": -0.7}, "Cr 3d": {"electrons_per_atom": 5.1, "centre_eV": -1.92, "lower_mark_eV": -3.6, "upper_mark_eV": -0.7}}, "states_at_the_fermi_level_per_eV_per_atom": 0.51, "mean_states_per_eV_per_atom_in_ranges_from_the_fermi_level": {"−1.5 to 0 eV": 1.17, "−0.3 to 0 eV": 0.59, "0 to 0.3 eV": 0.5, "0 to 1.5 eV": 0.79}, "shares_at_the_fermi_level_percent": {"Mo 4d": 46, "Nb 4d": 25, "Cr 3d": 11, "the rest": 18}, "states_at_the_fermi_level_per_eV_per_atom_of_its_element": {"Nb 4d": 0.34, "Mo 4d": 0.47, "Cr 3d": 0.46}}, "ground_state": {"method": "r²SCAN", "program": "our DFT code", "energy_above_hull_meV_per_atom": 103, "magnetic_order": "none"}, "notes_on_the_results": {"notes": ["Within 1.5 eV of the Fermi level the density of states, per eV and atom and averaged over about 0.1 eV, is highest (1.85) at −0.90 eV. It stays above half of that from −2.68 to −0.53 eV, which reaches beyond those 1.5 eV. Within 1.5 eV of the Fermi level it is lowest (0.49) at +0.10 eV."]}, "run_times": {"this_property": ["Our DFT code, r²SCAN single point with density of states (8 atoms, 363 k-points, 2,646-point k-mesh for the density of states): 14 s on 16 vCPUs (AMD EPYC)."]}}